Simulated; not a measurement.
{"formula": "Rb2NaMnO4", "space_group": "P2_1/m", "property": "magnetic ordering temperature, exchange couplings and magnons", "method": {"name": "r²SCAN+U (U = 1.7 eV on Mn) fit to collinear orders' energies, with a classical Monte Carlo", "program": "The DFT code and UppASD 6.0.2", "known_error": "On oxides and fluorides with a U it was mostly too low, and came within a quarter of the measured ordering temperature for 7 of 9 in our first test but only 1 of 11 in a second, where it gave 0.1 to 2 times the measured one, and it was far too high for a ferromagnetic iodide."}, "notes": ["These values belong to the calculated collinear order, which may well not be the real one, and another order would have others.", "The couplings are from the energies of collinear orders, with the relaxed crystal held. 17 runs were made, in cells of up to 32 atoms. The k-meshes have 16 to 36 points.", "The model leaves out anisotropy, which can hold a collinear order against a small gain.", "The Curie–Weiss temperature is much rougher than an ordering temperature, and can have the wrong sign where couplings compete.", "A coupling's neighbours are the number of such pairs that an atom of its first site has, on average.", "With the same couplings, quantum spins S would have mean-field and Curie–Weiss temperatures (S + 1)/S times as large as these classical ones.", "With a U the couplings and magnons may still be too strong. Classical spins order too low, which can hide that in the temperature.", "The remaining notes are on the crystal's structure and ground state.", "In our tests on oxides, the gap in r²SCAN with a U missed measured ones by 0.5 eV on average, and was about as often too wide as too narrow.", "r²SCAN+U can choose the wrong magnetic order, or give one to a crystal that really has none."], "caution": "Some of these results are doubtful; see the notes after them.", "structure": {"cell": {"a": 5.903, "b": 5.963, "c": 7.869, "beta": 92.45}, "sites": [["Rb", "2e", 0.1298, 0.25, 0.1749], ["Rb", "2e", 0.6953, 0.25, 0.489], ["Na", "2e", 0.6205, 0.25, 0.9702], ["Mn", "2e", 0.2015, 0.25, 0.7446], ["O", "2e", 0.2002, 0.25, 0.5307], ["O", "2e", 0.9338, 0.25, 0.8145], ["O", "4f", 0.3423, 0.0218, 0.8242]], "relaxed_in": "r²SCAN+U (U = 1.7 eV on Mn)", "starting_structure": "a measured one from the Crystallography Open Database"}, "values": {"curie_temperature_K": null, "mean_field_temperature_K": null, "curie_weiss_temperature_K": 1.5, "model_keeps_the_order": false, "magnon_bandwidth_meV": null, "mean_spins_with_what_they_induce_μB": {"Mn": 2.0}, "chief_couplings": [{"pair": "Mn–Mn", "distance_Å": 5.35, "neighbours": 2, "J_meV": -0.07}, {"pair": "Mn–Mn", "distance_Å": 5.61, "neighbours": 2, "J_meV": 0.08}, {"pair": "Mn–Mn", "distance_Å": 5.9, "neighbours": 2, "J_meV": 0.13}, {"pair": "Mn–Mn", "distance_Å": 5.96, "neighbours": 2, "J_meV": -0.21}, {"pair": "Mn–Mn", "distance_Å": 6.02, "neighbours": 2, "J_meV": 0.24}, {"pair": "Mn–Mn", "distance_Å": 6.11, "neighbours": 2, "J_meV": 0.03}, {"pair": "Mn–Mn", "distance_Å": 7.87, "neighbours": 2, "J_meV": 0.0}]}, "ground_state": {"method": "r²SCAN+U", "program": "dft", "energy_above_hull_meV_per_atom": 0, "magnetic_order": "ferromagnetic", "kind_of_order_is_decided_in_this_method": false}, "notes_on_the_results": {"notes": ["They are fitted to E = −Σ J e·e over pairs of unit vectors, so a positive J favours parallel spins. There are 7 couplings, out to 7.9 Å, which take in those of longer bonds. The fit misses the energies by 0.00 meV per spin, where those energies span 0.91 meV per spin. One of the orders lies 0.13 meV per spin below the calculated order.", "All of one atom's couplings add up to: Mn +0.38 meV.", "Cooled in UppASD, the model ends in a spiral with a period of about 8.0 Å, 0.21 meV per spin below this order. That gain is 52.6% of the cooled state's energy. In that state the Mn–Mn pairs at 5.96 Å that are parallel in this order have a mean cosine of −0.65, and the Mn–Mn pairs at 6.02 Å that are parallel in this order have a mean cosine of +0.42.", "In a classical Monte Carlo (UppASD) the cooled state orders at 1.5 K, against 3.1 K in mean field. Since that state isn't the collinear order that was calculated, neither of its temperatures is given as a value.", "The remaining notes are on the crystal's structure and ground state.", "The magnetic order is undecided, since the lowest states are too close to rank with confidence.", "The gap depends on the order: in r²SCAN+U and on the same k-points, another state, with opposed spins and no net moment, has a gap that is 0.18 eV wider."]}, "run_times": {"this_property": ["r²SCAN+U single point, 2 runs (16 atoms, 36 k-points, spin-polarised): 19 to 39 s each on 4 vCPUs (AMD EPYC).", "r²SCAN+U single point, 15 runs (32 atoms, spin-polarised): from 11 s to 23 s (both of those: 18 k-points) on 16 vCPUs, summing to 3.9 min.", "UppASD, classical Heisenberg Monte Carlo temperature scan with the model's ground state (2 spins and 14 couplings per cell, supercells of some thousands of spins): 40 s on 16 vCPUs (AMD EPYC).", "Together these used 76 vCPU-minutes."]}}